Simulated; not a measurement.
{"formula": "ZnPt(CN)4", "space_group": "P4_2/mcm", "property": "orbital make-up of the electronic states", "method": {"name": "r²SCAN, with Löwdin's projections of the states", "program": "our DFT code", "known_error": "In our tests on 61 crystals, our DFT code and VASP agreed within 0.05 eV on a centre and 1 point on a share nine times in ten, but another choice of orbitals often changes a share by 10 to 60% of itself, and typically moves a centre by 0.1 eV, or by 0.3 for an early metal's d and 0.7 for a metal's p."}, "notes": ["Our DFT code projects the states on free atoms' orbitals, made orthogonal by Löwdin's method, and our own script averages over energy, so counts and shares are approximate.", "A shell's centre is the mean energy of the middle 80% of its filled states, over all its element's atoms, and its marks are the means around their 10% and 90% points. Its count includes its share of the bonds, so a formally empty shell has one too.", "What a shell has below the lowest energy that is counted, as in the 2s bands of N, O and F, is left out, so its count can be short.", "In our tests against measurement (in arXiv:1505.05245 and arXiv:2007.11150), r²SCAN put the d states of Zn and Cd 1.6 to 3.2 eV too high.", "Energies are from the valence-band top, and states are counted down to −12 eV, or −17 for Zn 3d. A shell may have gaps between its marks, so its centre is a mean and needn't be a level. Weight in a distant band can pull a mark far out, and the centre too.", "The shares of the highest filled and the lowest empty state are means over any states that are degenerate with them. Those within 0.3 eV can differ, since a flatter band nearby can outweigh that state.", "The rest of the states lies in shells that aren't named, such as most elements' outer s, or in no orbital, as between the atoms. Most metals' empty p shells aren't projected on, so their neighbours' counts and shares take in part of that weight.", "These states are calculated without spin–orbit coupling, which would split Pt 5d.", "The remaining notes are on the crystal's structure and ground state.", "The gap in r²SCAN is typically 20 to 30% too narrow, by our tests.", "With spin–orbit coupling a gap in r²SCAN is usually too narrow, so it needn't be nearer the real one than the gap without."], "structure": {"cell": {"a": 5.357, "c": 13.429}, "sites": [["Zn", "2b", 0, 0, 0.25], ["Pt", "2c", 0.5, 0.5, 0], ["C", "8o", 0.3154, 0.3154, 0.1033], ["N", "8o", 0.2055, 0.2055, 0.1631]], "relaxed_in": "r²SCAN", "starting_structure": "a measured one from the Crystallography Open Database"}, "values": {"filled_shells": {"Zn 3d": {"electrons_per_atom": 9.9, "centre_eV": -4.21, "lower_mark_eV": -6.1, "upper_mark_eV": -2.0}, "Pt 5d": {"electrons_per_atom": 8.5, "centre_eV": -1.74, "lower_mark_eV": -6.6, "upper_mark_eV": -0.1}, "C 2p": {"electrons_per_atom": 2.5, "centre_eV": -2.96, "lower_mark_eV": -6.4, "upper_mark_eV": -1.5}, "N 2p": {"electrons_per_atom": 3.8, "centre_eV": -2.87, "lower_mark_eV": -6.5, "upper_mark_eV": -0.6}}, "shares_within_0.3_eV_of_the_valence_band_top_percent": {"Pt 5d": 75, "N 2p": 4, "C 2p": 3, "the rest": 17}, "shares_within_0.3_eV_of_the_conduction_band_bottom_percent": {"C 2p": 43, "N 2p": 35, "the rest": 21}, "shares_of_the_highest_filled_state_percent": {"Pt 5d": 78, "C 2p": 3, "N 2p": 1, "the rest": 18}, "shares_of_the_lowest_empty_state_percent": {"C 2p": 44, "N 2p": 33, "the rest": 22}}, "ground_state": {"method": "r²SCAN", "program": "our DFT code", "energy_above_hull_meV_per_atom": 225, "magnetic_order": "none"}, "run_times": {"this_property": ["Our DFT code, r²SCAN single point with density of states (20 atoms, 75 k-points, 605-point k-mesh for the density of states): 16 s on 16 vCPUs (AMD EPYC)."]}}